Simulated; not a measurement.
{"formula": "Na2CuP", "space_group": "Cmcm", "property": "elastic stiffness", "method": {"name": "r²SCAN, from the stresses under strains of about 1% with the atoms relaxed, at 0 K", "program": "dft", "known_error": "In our tests of r²SCAN on semiconductors and insulators without moments, the bulk modulus was typically 6% from the measured one (167 crystals), and the shear modulus 4%, mostly too high (57)."}, "notes": ["The constants are the independent ones, in Voigt's notation, with x along a and y in the plane of a and b.", "The first three moduli are a polycrystal's, as Hill's means of Reuss's and Voigt's bounds, and they give the sound speeds and the Debye temperature. The hydrostatic bulk modulus is a single crystal's, in the limit of zero pressure. The minimum conductivity is Cahill's estimate of what vibrations alone would carry in the same solid fully disordered, at high temperature, and isn't the crystal's.", "An elastically stable crystal can still have unstable vibrations."], "structure": {"cell": {"a": 8.632, "b": 6.928, "c": 5.186}, "sites": [["Na", "8g", 0.1728, 0.3573, 0.25], ["Cu", "4a", 0, 0, 0], ["P", "4c", 0, 0.7398, 0.25]], "relaxed_in": "r²SCAN", "starting_structure": "a measured one from the Crystallography Open Database"}, "values": {"bulk_modulus_GPa": 37.7, "shear_modulus_GPa": 23.2, "young_modulus_GPa": 57.7, "poisson_ratio": 0.25, "elastically_stable": true, "elastic_constants_GPa": {"C11": 80.0, "C12": 9.1, "C13": 7.9, "C22": 79.6, "C23": 37.2, "C33": 74.2, "C44": 43.2, "C55": 15.7, "C66": 11.9}, "density_g_per_cm3": 3.01, "hydrostatic_bulk_modulus_GPa": 37.4, "bulk_modulus_bounds_GPa": [37.4, 38.0], "shear_modulus_bounds_GPa": [20.2, 26.1], "universal_anisotropy_index": 1.5, "bulk_over_shear_modulus": 1.63, "young_moduli_along_x_y_z_GPa": [78.7, 60.6, 56.6], "linear_compressibilities_along_x_y_z_per_TPa": [10.8, 7.27, 8.68], "longitudinal_sound_speed_km_per_s": 4.77, "transverse_sound_speed_km_per_s": 2.77, "mean_sound_speed_km_per_s": 3.08, "debye_temperature_K": 341, "minimum_lattice_thermal_conductivity_W_per_m_K": 0.8}, "ground_state": {"method": "r²SCAN", "program": "dft", "energy_above_hull_meV_per_atom": 0, "magnetic_order": "none"}, "notes_on_the_results": {"notes": ["The remaining notes are on the crystal's structure and ground state.", "At its size, the gap in r²SCAN is typically 20 to 40% too narrow, by our tests, and can be under half the real one."]}, "run_times": {"this_property": ["r²SCAN relaxation in a fixed cell for the elastic constants, 7 runs (8 atoms, 336 k-points): from 9 s to 15 s (both of those: 3 steps) on 16 vCPUs (AMD EPYC), summing to 79 s."]}}